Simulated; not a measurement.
{"formula": "ScCu2Ga", "space_group": "P6_3/mmc", "property": "optical response and colour of a metal", "method": {"name": "r²SCAN", "program": "dft", "known_error": "In our tests on 21 metals, its reflectance near 633 nm missed the measured one by 4 percentage points in the median, but by 19 to 28 in copper, TiN and AuAl₂, and in an earlier test by 38 in VN."}, "notes": ["The spectrum is that of independent particles, without local fields or spin–orbit coupling. The free electrons' damping isn't calculated, but taken as 0.1 eV. The transitions between bands are smeared by 0.1 eV, and their lifetimes, which would smooth peaks and dips, are left out.", "A reflectance is a flat surface's at normal incidence, and the colour is that of its mirror reflection in daylight. They and ε are means over polarisations. The film is free-standing and has that mean ε, and the sunlight is AM1.5G. The sphere is far smaller than the wavelength, and a value for a range is a mean over photon energy. The dip is the lowest clear local minimum from 390 to 750 nm, and its place is only rough.", "r²SCAN puts the filled d bands of Cu too high, so any transitions from them begin too low, in a true metal by some tenths of an eV.", "The lowest plasmon is taken as the first energy at which ε₁ rises through zero with an ε₂ under 2, or under 5 if that zero is sharp. The strongest peak of energy loss can lie far higher. Over 8 eV ε₁ often grazes zero, so the plasmon can be many eV wide, and another zero could have counted. Its energy hasn't been tested against measurement."], "values": {"unscreened_plasma_energy_of_free_electrons_eV": 4.58, "least_unscreened_plasma_energy_over_polarisations_eV": 3.4, "polarisation_of_plasmon_and_onset": "across c", "lowest_plasmon_eV": 13.89, "interband_onset_eV": null, "reflectance_percent": {"450 nm": 45, "550 nm": 46, "633 nm": 39, "650 nm": 37}, "permittivity_at_633_nm": {"ε1": 5.2, "ε2": 12}, "dip_in_reflectance": {"wavelength_nm": 670, "reflectance_percent": 36}, "interband_ε2": {"0.5 eV": 58, "0.75 eV": 42, "1 eV": 23, "1.25 eV": 18, "1.5 eV": 14, "2 eV": 12, "3 eV": 13, "5 eV": 8.0}, "colour_CIELAB": {"L*": 73, "a*": -7, "b*": -1, "C*": 7}, "sunlight_absorbed_by_an_opaque_piece_percent": 44, "daylight_through_a_10_nm_film_percent": 29, "width_of_hyperbolic_range_eV": 0.0, "absorption_of_a_small_sphere_in_water_um2_per_um3": {"400 to 700 nm": 16, "700 to 1350 nm": 8.9}, "mean_interband_ε2_from_800_to_2500_nm": 31}, "structure": {"cell": {"a": 4.169, "c": 8.024}, "sites": [["Sc", "2c", "1/3", "2/3", 0.25], ["Cu", "4f", "1/3", "2/3", 0.5866], ["Ga", "2a", 0, 0, 0]], "relaxed_in": "r²SCAN", "starting_structure": "a calculated one from the Alexandria database"}, "ground_state": {"method": "r²SCAN", "program": "dft", "energy_above_hull_meV_per_atom": 18, "magnetic_order": "none"}, "notes_on_the_results": {"notes": ["The free electrons' plasma energy is 4.58 eV (5.1 across c and 3.4 along c). The plasmon is given for light polarised across c, where the crystal conducts best. That polarisation's ε₁ first rises through zero at 1.75 eV, but with an ε₂ of 6.2 that is too damped to count as a plasmon. The lowest zero that is sharp, or has little loss, is the plasmon at 13.89 eV.", "Up to 8 eV, the mean ε₂ of the transitions between bands has a local peak of 18 at 2.4 eV. For light polarised across c, the ε₂ of the transitions between bands is already over 1 at 0.3 eV, the lowest energy that is looked at, so no onset is given. A clear window, in which it stays under 1 just above the plasmon, is looked for only where the plasmon lies under 5 eV.", "At 633 nm, by axis, ε is 5.4 + 9.6i across c and 4.8 + 17i along c. Depending on the polarisation, it reflects 35% across c and 47% along c, a contrast of 12 points.", "Between 0.5 and 5 eV, a small sphere of it in water absorbs with its most prominent peak at 1.67 eV, where its cross-section for each volume is 23 μm² per μm³ and ε is −3.0 + 6.1i for the polarisation that absorbs most. By 5 eV that cross-section has risen further, to 64. The sphere's plasmon needs ε₁ near −3.5 and a small ε₂.", "From 3.00 eV to 4.06 eV, ε₁ is negative for one polarisation and positive for another, and that is the widest of several such stretches. But to count as hyperbolic it has to be larger in size than ε₂ in both, and no such range is 0.05 eV wide. Within that stretch it comes nearest at 3.26 eV, where ε is 4.2 + 13i across c and −4.8 + 15i along c."]}, "run_times": {"this_property": ["r²SCAN single point with independent-particle optics (8 atoms, 726 k-points, 112 bands, k·p interpolation between the k-points): 72 s on 4 vCPUs (AMD EPYC)."]}}